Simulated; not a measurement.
{"formula": "C26H37ClO6SSi", "space_group": "P1", "property": "orbital make-up of the electronic states", "method": {"name": "r²SCAN+rVV10, with Löwdin's projections of the states", "program": "our DFT code", "known_error": "In our tests on 61 crystals, our DFT code and VASP agreed within 0.05 eV on a centre and 1 point on a share nine times in ten, but another choice of orbitals often changes a share by 10 to 60% of itself, and typically moves a centre by 0.1 eV, or by 0.3 for an early metal's d and 0.7 for a metal's p."}, "notes": ["Our DFT code projects the states on free atoms' orbitals, made orthogonal by Löwdin's method, and our own script averages over energy, so counts and shares are approximate.", "A shell's centre is the mean energy of the middle 80% of its filled states, over all its element's atoms, and its marks are the means around their 10% and 90% points. Its count includes its share of the bonds, so a formally empty shell has one too.", "Energies are from the valence-band top, and states are counted down to −12 eV. A shell may have gaps between its marks, so its centre is a mean and needn't be a level. Weight in a distant band can pull a mark far out, and the centre too.", "The shares of the highest filled and the lowest empty state are means over any states that are degenerate with them. Those within 0.3 eV can differ, since a flatter band nearby can outweigh that state.", "The rest of the states lies in shells that aren't named, such as most elements' outer s, or in no orbital, as between the atoms.", "The remaining notes are on the crystal's structure and ground state.", "In a crystal of molecules, the gap in r²SCAN+rVV10 was typically 35 to 45% narrower than by G₀W₀ in our tests."], "caution": "Some of these results are doubtful; see the notes after them.", "values": {"filled_shells": {"H 1s": {"electrons_per_atom": 0.7, "centre_eV": -5.03, "lower_mark_eV": -10.0, "upper_mark_eV": -2.2}, "Si 3p": {"electrons_per_atom": 1.5, "centre_eV": -3.37, "lower_mark_eV": -8.6, "upper_mark_eV": -0.4}, "C 2p": {"electrons_per_atom": 2.9, "centre_eV": -4.74, "lower_mark_eV": -8.8, "upper_mark_eV": -1.6}, "O 2p": {"electrons_per_atom": 4.6, "centre_eV": -4.02, "lower_mark_eV": -7.5, "upper_mark_eV": -1.1}, "S 3p": {"electrons_per_atom": 1.7, "centre_eV": -7.46, "lower_mark_eV": -10.7, "upper_mark_eV": -4.5}, "Cl 3p": {"electrons_per_atom": 5.0, "centre_eV": -3.6, "lower_mark_eV": -7.0, "upper_mark_eV": -2.2}}, "shares_within_0.3_eV_of_the_valence_band_top_percent": {"C 2p": 56, "O 2p": 24, "H 1s": 13, "Si 3p": 4, "the rest": 3}, "shares_within_0.3_eV_of_the_conduction_band_bottom_percent": {"C 2p": 49, "O 2p": 24, "Cl 3p": 12, "H 1s": 4, "S 3p": 2, "the rest": 8}, "shares_of_the_highest_filled_state_percent": {"C 2p": 62, "O 2p": 25, "H 1s": 9, "Cl 3p": 1, "Si 3p": 1, "the rest": 2}, "shares_of_the_lowest_empty_state_percent": {"C 2p": 48, "O 2p": 24, "Cl 3p": 13, "H 1s": 4, "S 3p": 2, "the rest": 9}}, "structure": {"cell": {"a": 8.105, "b": 8.326, "c": 10.372, "alpha": 95.05, "beta": 109.64, "gamma": 91.38}, "sites": [["H", "1a", 0, 0, 0], ["H", "1a", -0.0199, 0.0014, 0.3726], ["H", "1a", 0.0133, 0.9143, 0.6055], ["H", "1a", 0.048, 0.6495, 0.6397], ["H", "1a", 0.0525, 0.4663, 0.8261], ["H", "1a", 0.0881, 0.5713, 0.4893], ["H", "1a", 0.0989, 0.2611, 0.8083], ["H", "1a", 0.1647, 0.7843, 0.2836], ["H", "1a", 0.1829, 0.8239, 0.1267], ["H", "1a", 0.2243, 0.1458, 0.2529], ["H", "1a", 0.2594, 0.4449, 0.703], ["H", "1a", 0.2398, 0.8664, 0.5148], ["H", "1a", 0.3103, 0.0667, 0.7182], ["H", "1a", 0.3352, 0.2394, 0.0651], ["H", "1a", 0.3737, -0.0224, 0.4464], ["H", "1a", 0.4206, 0.2282, 0.3825], ["H", "1a", 0.4691, 0.8843, 0.5975], ["H", "1a", 0.4692, 0.7869, 0.323], ["H", "1a", 0.4673, 0.6356, 0.7793], ["H", "1a", 0.5121, 0.3048, 0.7573], ["H", "1a", 0.5315, 0.3014, 0.1995], ["H", "1a", 0.546, 0.2562, 0.5997], ["H", "1a", 0.6215, 0.1296, 0.7329], ["H", "1a", 0.7017, 0.6423, 0.6755], ["H", "1a", 0.6778, 0.0934, 0.3123], ["H", "1a", 0.7494, 0.258, 0.4414], ["H", "1a", 0.7681, 0.9876, 0.1072], ["H", "1a", 0.7748, 0.4015, 0.0655], ["H", "1a", 0.7692, 0.2123, 0.9683], ["H", "1a", 0.7932, 0.892, 0.4945], ["H", "1a", 0.8219, 0.2498, 0.2984], ["H", "1a", 0.8358, 0.393, 0.9154], ["H", "1a", 0.862, 0.0555, 0.6238], ["H", "1a", 0.8918, 0.5136, 0.516], ["H", "1a", 0.8987, 0.3289, 0.7014], ["H", "1a", 0.9712, 0.8205, 0.7906], ["H", "1a", 0.9473, 0.6122, 0.0563], ["Si", "1a", 0.15, 0.2229, 0.5316], ["C", "1a", 0.0326, 0.5417, 0.5674], ["C", "1a", 0.039, 0.3613, 0.751], ["C", "1a", 0.0756, 0.5874, 0.1249], ["C", "1a", 0.1231, 0.402, 0.6451], ["C", "1a", 0.1183, 0.4354, 0.146], ["C", "1a", 0.1975, 0.7298, 0.1957], ["C", "1a", 0.2868, 0.2545, 0.3215], ["C", "1a", 0.2983, 0.3906, 0.2353], ["C", "1a", 0.3395, 0.1036, 0.6284], ["C", "1a", 0.3556, 0.9495, 0.542], ["C", "1a", 0.3905, 0.6877, 0.2515], ["C", "1a", 0.4, 0.5385, 0.3279], ["C", "1a", 0.4026, 0.341, 0.1396], ["C", "1a", 0.4324, 0.4769, 0.0621], ["C", "1a", 0.4772, 0.6473, 0.1421], ["C", "1a", 0.5141, 0.2049, 0.6825], ["C", "1a", 0.5859, 0.7116, 0.8281], ["C", "1a", 0.6081, 0.8081, 0.9501], ["C", "1a", 0.7179, 0.7163, 0.7708], ["C", "1a", 0.7564, 0.9119, 0.0137], ["C", "1a", 0.7903, 0.1763, 0.3704], ["C", "1a", 0.8375, 0.33, 0.0038], ["C", "1a", 0.8675, 0.8181, 0.834], ["C", "1a", 0.8855, 0.9174, 0.9536], ["C", "1a", 0.902, -0.0192, 0.5486], ["C", "1a", 0.9476, 0.0836, 0.4488], ["O", "1a", 0.0128, 0.3017, 0.0859], ["O", "1a", 0.1907, 0.3069, 0.4055], ["O", "1a", 0.2733, 0.7657, 0.9158], ["O", "1a", 0.4371, 0.4547, 0.9469], ["O", "1a", 0.4622, 0.9577, 0.111], ["O", "1a", 0.4862, 0.5369, 0.4478], ["S", "1a", 0.4399, 0.8087, 0.0225], ["Cl", "1a", 0.71, 0.6466, 0.2334]], "relaxed_in": "r²SCAN+rVV10", "starting_structure": "a measured one from the Crystallography Open Database"}, "ground_state": {"method": "r²SCAN+rVV10", "program": "our DFT code", "energy_above_hull_meV_per_atom": 223, "magnetic_order": "none"}, "notes_on_the_results": {"notes": ["What a shell has below the lowest energy that is counted, as in the 2s bands of N, O and F, is left out, so its count can be short. That limit may run through a band here, so the marks and centres of H 1s and S 3p may depend on it.", "The remaining notes are on the crystal's structure and ground state.", "Its volume ends 5% smaller than in the measured structure from which it began. The calculation leaves out thermal and zero-point expansion."]}, "run_times": {"this_property": ["Our DFT code, r²SCAN+rVV10 single point with density of states (72 atoms, 36 k-points, 336-point k-mesh for the density of states): 10 min on 16 vCPUs (Intel Xeon)."]}}